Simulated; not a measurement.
{"property": "adsorption energy", "adsorbate": "SiHCl3", "adsorbate_name": "trichlorosilane", "adsorbate_formula": "HCl3Si", "surface": "bare monoclinic ZrO₂(-111)", "series": ["Adsorption of the chlorosilanes on bare monoclinic ZrO₂(-111), changing the number of Cl", "Adsorption of SiHCl3 on bare oxides, changing the oxide", "Adsorption of SiHCl3 on monoclinic ZrO₂(-111), changing how the surface is ended"], "definition": "The energy of the slab with one adsorbate, less those of the relaxed clean slab and the free adsorbate, so that a negative one means binding. It has no zero-point, thermal or spin–orbit term.", "method": "Plane-wave PAW DFT, with a dipole correction and Gaussian smearing of 0.01 eV, extrapolated to none. r²SCAN+rVV10 relaxed the slabs at a cutoff of 570 eV with the Γ point. rev-vdW-DF2, RPBE-D3, HSE06-D3 and ωB97M-V are self-consistent single points on those structures, at 510 eV (570 for ωB97M-V). D3 is the dftd3 library's, with zero damping for RPBE and Becke–Johnson damping for HSE06. The free adsorbate is in a box, at Γ. The DFT code's cutoffs are the middle of a smooth edge, and its single points have its search for lower electronic states. The slab's runs have no spin, and that with the adsorbate was tested for a magnetic state.", "slab": "The slab was cut from the bulk crystal, with 3 trilayers, of which the lowest is held. Its back is bare and relaxed. Its cell has 72 O and 36 Zr, and one adsorbate on one side, which is 0.75 per nm².", "search": "The learned potential PET-MAD with D3 and another learned potential proposed poses from 208 starts and 48 further moves. DFT took a few steps in 12 trials, and went on to relax 4. The search was for the whole molecule, and didn't look for its reactions, whose products may lie much lower. Starts were put in contact, so a barrier may lie between the gas and a structure here.", "known_errors": "Against 25 measured energies of small molecules on bare MgO, TiO₂ and ZnO, r²SCAN+rVV10 passed our check. It missed them by 0.12 eV on average (20% of their mean), always binding too strongly, and changes between like cases by 0.08 eV (23%). The other methods' errors in the energies were 9% in rev-vdW-DF2, 17% in RPBE-D3, 24% in HSE06-D3 and 19% in ωB97M-V. None of those adsorbates had Cl or Si, so this case counts as unchecked. In 76 adsorptions of molecules on silicon and, less often, its oxide and nitride, mostly weak ones, the mean differences from our values corrected to CCSD(T) were 8% (0.05 eV) for r²SCAN+rVV10, 10% for rev-vdW-DF2, 12% for ωB97M-V, 15% for RPBE-D3 and 17% for HSE06-D3. In 70 random cases, two searches that were at least as thorough as this one differed by over 0.05 eV in five (by up to 1.2 eV, or about 50%), and in a sixth only one of them found a minimum with the molecule whole. So a lower structure is missed in a few per cent or more. In 25 cases, 1.3 to 2 times the area moved the energy by 0.02 eV on average (1%), and 0.19 at most. In 27 cases on nine crystalline faces, a slab half as thick again moved it by 0.01 eV on average (1%) and 0.08 at most, but on rutile TiO₂(110) the thickness moved it by up to 0.3 eV (12%).", "adsorption_energy_eV": {"r²SCAN+rVV10": -1.54, "rev-vdW-DF2": -1.22, "RPBE-D3": -0.98, "HSE06-D3": -1.86, "ωB97M-V": -1.59}, "agreement": "The 5 functionals agree on the sign. They span 0.88 eV, or 57% of r²SCAN+rVV10's value.", "lower_product_from_another_start": {"about": "So in r²SCAN+rVV10 the whole adsorbate is at best metastable. The barrier to this wasn't calculated and may be high, and other products may lie lower.", "binding": "It is split into Cl2HSi (bonded to the surface's O and Zr) and Cl (bonded to the surface's Zr). Within the adsorbate 1 Si–Cl bond opened.", "energy_from_the_same_zero_eV": {"r²SCAN+rVV10": -2.9, "rev-vdW-DF2": -2.49, "RPBE-D3": -2.11, "HSE06-D3": -3.08, "ωB97M-V": -3.1}}, "log10_of_the_desorption_rate_per_s": {"about": "Only an estimate, which takes the binding energy for the barrier. Its prefactor of 1e16 per second is assumed, and could be off by two or three powers of ten. Each 0.1 eV of error in the energy is about another, and r²SCAN+rVV10 mostly binds too strongly, so the true rate is probably higher, and may lie outside the range. A reaction may come first.", "150 °C": {"r²SCAN+rVV10": -2, "range_over_the_functionals": [-6, 4]}, "300 °C": {"r²SCAN+rVV10": 2, "range_over_the_functionals": [0, 7]}}, "in_r²SCAN+rVV10": {"geometry": {"about": "A bond here is a distance within 0.4 Å of the sum of two covalent radii, or 0.3 Å with H.", "binding": "Its Si is bonded to 1 O of the surface; 2 of its Cl are each bonded to 1 Zr of the surface; its H is bonded to 1 Zr of the surface.", "bonds_to_the_surface": {"adsorbate Si (which had bonds to 3 Cl and 1 H) to surface O (which had bonds to 3 Zr)": {"ang": [1.7], "bond_index_ICOBI": [0.63]}, "adsorbate Cl (which had bonds to 1 Si) to surface Zr (which had bonds to 6 O)": {"ang": [2.71, 2.81], "bond_index_ICOBI": [0.32, 0.3]}, "adsorbate H (which had bonds to 1 Si) to surface Zr (which had bonds to 6 O)": {"ang": [2.1], "bond_index_ICOBI": [0.19]}}, "height_of_its_lowest_Si_over_the_outermost_O_ang": 1.24, "its_most_changed_bonds_free_and_adsorbed_ang": {"Si–Cl": [[2.03, 2.204], [2.03, 2.147], [2.03, 2.088]], "Si–H": [[1.466, 1.535]]}, "largest_move_in_the_slab_but_for_H_ang": {"O": 0.2}, "shortest_distance_to_its_periodic_images_ang": 8.77}, "parts_of_the_energy_eV": {"straining_the_slab": 0.77, "straining_the_adsorbate": 2.08, "joining_the_two_in_those_shapes": -4.39}, "rVV10's_term_within_the_whole_eV": -0.46, "bader_charges_e": {"net_on_the_adsorbate's_atoms": 0.1, "at_its_closest_bonds_before_and_after": {"adsorbate Si (which had bonds to 3 Cl and 1 H)": [2.97, 3.04], "surface O (which had bonds to 3 Zr)": [-1.36, -1.54], "adsorbate H (which had bonds to 1 Si)": [-0.66, -0.7], "adsorbate Cl (which had bonds to 1 Si)": [-0.77, -0.74]}}, "dipole_of_the_free_adsorbate_debye": 0.76, "shift_of_the_vacuum_level_on_adsorption_eV": 0.54, "vibrations": {"about": "Harmonic and unscaled. The slab is fixed but for atoms bonded to the adsorbate (unless 6.5 or more times as heavy as their partner), so some modes are partly the slab's. The zero-point change is with all of it fixed. The adsorbed list has only modes with over 12% of their kinetic energy on the adsorbate, so it may lack the Si–O stretching against the surface, in which mostly the slab's lighter atom moves. Modes against the surface are rough, and those under 100 cm⁻¹ aren't listed.", "free_per_cm": [2303, 805, 803, 595, 593, 489, 250, 173, 173], "adsorbed_per_cm": [1942, 1336, 851, 755, 509, 476, 448, 398, 366, 287, 277, 273, 245, 210, 201, 190, 164, 131], "change_of_zero_point_energy_on_adsorption_eV": 0.05}, "other_relaxed_structures": [{"binding": "Its Si is bonded to 1 O of the surface; 1 of its Cl is bonded to 1 Zr of the surface; its H is bonded to 1 Zr of the surface.", "closest_bonds": ["adsorbate Si (which had bonds to 3 Cl and 1 H) to surface O (which had bonds to 2 Zr), 1.64 Å", "adsorbate Cl (which had bonds to 1 Si) to surface Zr (which had bonds to 6 O), 2.81 Å"], "energy_from_the_same_zero_eV": -1.51}], "structure": {"about": "In Å, from the slab's nearest atom, with z along the outward normal.", "cell_ang": [[11.97, 0.0, 0.0], [-4.981, 11.115, 0.0], [0.0, 0.0, 30.0]], "adsorbate": ["Si 0.07 0.34 1.67", "H 0.16 1.84 1.35", "Cl -2.06 0.29 1.88", "Cl 0.76 0.84 3.57", "Cl 0.68 -1.75 2.01"], "nearest_atoms_of_the_slab": ["O 0.00 0.00 0.00", "Zr 1.12 2.11 -0.50", "O -0.06 3.95 -0.07", "O 2.56 1.07 0.44", "Zr 0.49 -2.13 -0.67", "Zr -2.09 0.47 -0.92", "O -0.80 1.99 -1.63", "O -0.76 -3.67 -0.06", "O -4.02 -0.07 -0.63", "O 2.49 -1.46 -0.75", "O 1.71 -3.83 -0.53", "O 2.39 3.69 -0.50", "O -3.21 2.27 -0.76", "O -3.73 -2.60 0.42", "Zr -1.95 3.94 -1.01", "O -1.54 -1.52 -1.44"]}}, "orbital_levels_from_the_vacuum_eV": {"about": "A thin slab's edges differ from a thick crystal's, and may be those of either face. An empty level within 1.2 eV of the vacuum is left out.", "r²SCAN+rVV10": {"clean_slab_over_the_whole_zone": {"highest_filled": -6.85, "lowest_empty": -2.74}, "free_adsorbate": {"highest_filled": -8.33}, "with_the_adsorbate_on_the_mesh": {"highest_filled": -7.42, "lowest_empty": -3.3, "shares_of_those_on_the_adsorbate": [0.0, 0.03]}}, "HSE06": {"clean_slab_over_the_whole_zone": {"highest_filled": -7.54, "lowest_empty": -2.34}, "free_adsorbate": {"highest_filled": -9.01}, "with_the_adsorbate_on_the_mesh": {"highest_filled": -8.12, "lowest_empty": -2.92, "shares_of_those_on_the_adsorbate": [0.0, 0.04]}}}, "runs_below": "They are those on the slab with its adsorbate, and any that ran out of memory. The references' had like inputs, and are left out with their warnings. The first steps were stopped after six on purpose, which the DFT code can call a failure.", "run_times": ["relaxations with a learned potential, and not DFT (113 atoms): 25 s on one shared H100.", "search for poses with the learned potential PET-MAD-S 1.6.0 and D3 (113 atoms): 1,544 s on 16 vCPUs (AMD EPYC).", "r²SCAN+rVV10 first steps from several poses in the DFT code, 4 runs (113 atoms): 223 to 821 s each on 8 vCPUs (AMD EPYC, Intel Xeon).", "r²SCAN+rVV10 relaxation, 4 runs (113 atoms): 107 to 361 s each on 8 vCPUs (AMD EPYC).", "r²SCAN+rVV10 forces at displaced structures, for vibrations, in the DFT code (113 atoms): 1,907 s on 8 vCPUs (AMD EPYC).", "r²SCAN+rVV10 single point, 3 runs (113 atoms): 244 to 472 s each on 8 vCPUs (AMD EPYC).", "rev-vdW-DF2 and RPBE single points, 2 runs (113 atoms): 52 to 55 s each on 8 vCPUs (AMD EPYC).", "HSE06 single point, 2 runs (113 atoms): 14 to 15 s each on one H200.", "ωB97M-V single point, 2 runs (113 atoms): 33 to 34 s each on one H200."]}